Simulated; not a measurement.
{"material": "Na on CdSe(000-1)", "family": "semiconductors under one contact", "design": {"semiconductor": "CdSe", "face": "(000-1)", "contact": "Na"}, "name": "Na on CdSe(000-1)", "semiconductor": "CdSe", "semiconductor_face": "(000-1)", "contact": "Na", "contact_structure": "bcc", "contact_space_group": "Im-3m", "spin": "none, so any magnetic order is left out", "terminating_element": null, "segregated_element": null, "method": "Periodic cells of alternating semiconductor and contact, each with two interfaces and its own orientation of the contact, which takes the strain. The learned potential PET-MAD chose each cell's endings and arrangement. Our DFT code then relaxed all but the semiconductor's middle in r²SCAN (PAW, 480 eV). A barrier joins r²SCAN's Fermi level to the bulk's HSE06 band edges through the electrostatic potential in that middle, with spin–orbit coupling in the valence edge. It is the named face's, and the interface energy is the mean of that face's and the opposite one's. The interface energy is against the bulk semiconductor and the strained contact, whose strain energy is the learned potential's, at the chemical potentials given, which are in the middle of any range that is left free, and against the pure element for any added atoms. That with no reservoir has each cell at the potentials that favour it least, of those that the two crystals allow. A relaxation has settled once its forces are under 0.12 eV/Å and the next step promises under 0.03 eV, or once they are under 0.35 eV/Å and two steps have gained under 0.03 eV.", "check_against_measurements": {"summary": "The calculated electron barriers were compared with 84 published values, for cleanly laid metals and a few silicides on 16 semiconductors, and their difference between two semiconductors under one contact was 0.42 eV off (root mean square), or 0.38 eV without two partly finished cases. Diamond, SiC, GaN and ZnO were then set aside, as their barriers had been 0.6 to 1.2 eV off in separate checks of changing the contact, and on the other eleven it was 0.30 eV off, against 0.58 eV for predicting none, with barriers that were 0.16 eV too low on average, and nearly 0.4 eV on ZnS, ZnTe and CdTe. The difference between two contacts on one III–V crystal was worse than predicting none, and so was that between two nitrides or other such compounds on Si or Ge. On Ge, counting a later comparison, six of the seven contacts that were calculated under 0.35 eV measure 0.49 to 0.60. The ordered alloys, InAs, GaSb, AlSb, AlP, BP, BAs, BeTe, CdSe, the polar faces of CdS, compound contacts on any of these but Si and Ge, hole barriers, interface energies and the effect of changing the face are unchecked.", "properties": {"electron barrier": {"bar": "missed, with an error in a change of 0.42 eV, against a bar of 0.40 and 1.50 for predicting no change, once two partly finished cases are counted", "least_change_taken_as_resolved": "0.45 eV"}}, "failed": {"a barrier's change between two contacts on one III–V crystal": "an error in a change of 0.22 eV, against a bar of 0.40 and 0.17 for predicting no change", "a barrier's change between two nitrides or other such compounds on Si or Ge": "an error in a change of 0.36 eV, against a bar of 0.40 and 0.26 for predicting no change"}}, "notes": ["on this polar face the barrier is rough, as the potential's slope in the semiconductor's middle is followed in a straight line to the face", "every interface is clean and at 0 K; the search lets the outer 3 to 4 Å of each crystal mix, which for a reactive metal can take up most or all of the contact, as that may be only 11 Å thick", "the search is short and can miss the lowest arrangement, and the barriers have no image lowering or band bending", "the k-mesh is shifted to leave out the zone's centre, so states at a band's very edge aren't sampled; a negative barrier means that the Fermi level lies in the band, and its size is rough", "VASP supplied the band edges' small steps from the k-mesh to the true extrema, and the spin–orbit shift", "the search could add or remove outer atoms, so the element that meets the contact needn't be the one that usually ends this face"], "caution": "Some of these results are doubtful; see the notes after them.", "electron_barrier_eV": -0.48, "hole_barrier_eV": 1.9, "hse06_band_gap_eV": 1.41, "interface_energy_J_per_m2": -2.7, "interface_energy_with_no_reservoir_J_per_m2": -2.1, "values_are": "means over the cells", "cells_without_a_result": 0, "barrier_standard_error_eV": 0.14, "barrier_standard_error_is": "from the 0.14 eV by which such a contact's cells usually scatter", "chemical_potentials_against_the_elements_eV": {"Cd": -0.76, "Se": -0.76, "Na": 0.0}, "cells": [{"contact_face": "(110)", "contact_strains_percent": [5.0, 2.9], "area_angstrom2": 81.8, "formula": "Cd35Na25Se43", "electron_barrier_eV": -0.48, "hole_barrier_eV": 1.9, "interface_energy_J_per_m2": -2.7, "rough_electron_barrier_at_the_opposite_face_eV": -0.07, "depth_of_the_deepest_atom_whose_bonding_differs_from_the_bulks_angstrom": 3.6, "k_mesh": [4, 4, 1], "largest_force_eV_per_angstrom": 0.095, "relaxation_settled": true, "thickest_mixed_layer_angstrom": 6.8, "contact_atoms": 25, "contact_atoms_over_3.6_angstrom_from_the_semiconductors": 0, "structure_from_the_learned_potential": {"lattice_angstrom": [[6.519, 3.764, 0.0], [-8.692, 7.528, 0.0], [7.389, -4.92, 34.979]], "species": ["Se", "Se", "Na", "Na", "Na", "Na", "Na", "Se", "Se", "Se", "Se", "Na", "Na", "Na", "Na", "Na", "Cd", "Cd", "Cd", "Cd", "Cd", "Se", "Se", "Se", "Se", "Se", "Cd", "Cd", "Cd", "Cd", "Cd", "Se", "Se", "Se", "Se", "Se", "Cd", "Cd", "Cd", "Cd", "Cd", "Se", "Se", "Se", "Se", "Se", "Cd", "Cd", "Cd", "Cd", "Cd", "Se", "Se", "Se", "Se", "Se", "Cd", "Cd", "Cd", "Cd", "Cd", "Se", "Se", "Se", "Se", "Se", "Cd", "Cd", "Cd", "Cd", "Cd", "Se", "Se", "Se", "Se", "Se", "Na", "Cd", "Na", "Cd", "Na", "Cd", "Cd", "Se", "Se", "Na", "Se", "Cd", "Na", "Na", "Na", "Na", "Na", "Se", "Se", "Se", "Se", "Na", "Na", "Na", "Na", "Na", "Na"], "cartesian_positions_angstrom": [[-4.122, 9.891, -15.595], [-2.272, 3.684, -14.034], [0.447, 5.076, -14.047], [-4.792, 5.104, -13.906], [4.331, 4.527, -13.732], [-2.394, 8.981, -13.382], [-6.299, 8.935, -13.234], [-0.085, 7.462, -12.206], [2.126, 3.867, -11.984], [0.012, 0.159, -11.99], [-4.305, 7.38, -12.015], [2.546, 6.591, -11.748], [-2.156, 5.654, -11.852], [-0.498, 2.867, -11.78], [4.36, 2.504, -10.834], [-6.569, 6.221, -10.952], [-2.287, 3.712, -9.489], [-0.113, 7.352, -9.468], [2.013, 3.814, -9.3], [0.041, 0.291, -9.28], [-4.124, 7.351, -9.281], [2.33, 1.268, -8.477], [-4.507, 4.92, -8.44], [-2.123, 8.887, -8.523], [4.269, 4.965, -8.416], [-0.131, 4.976, -8.4], [2.173, 1.255, -5.757], [-4.346, 5.018, -5.757], [-2.173, 8.782, -5.757], [4.346, 5.018, -5.757], [0.0, 5.018, -5.757], [-4.346, 7.528, -4.877], [-2.173, 3.764, -4.877], [0.0, 7.528, -4.877], [0.0, 0.0, -4.877], [2.173, 3.764, -4.877], [-4.346, 7.528, -2.212], [-2.173, 3.764, -2.212], [0.0, 7.528, -2.212], [0.0, 0.0, -2.212], [2.173, 3.764, -2.212], [2.173, 1.255, -1.332], [-4.346, 5.018, -1.332], [-2.173, 8.782, -1.332], [4.346, 5.018, -1.332], [0.0, 5.018, -1.332], [2.173, 1.255, 1.332], [-4.346, 5.018, 1.332], [-2.173, 8.782, 1.332], [4.346, 5.018, 1.332], [0.0, 5.018, 1.332], [-4.346, 7.528, 2.212], [-2.173, 3.764, 2.212], [0.0, 7.528, 2.212], [0.0, 0.0, 2.212], [2.173, 3.764, 2.212], [-4.346, 7.528, 4.877], [-2.173, 3.764, 4.877], [0.0, 7.528, 4.877], [0.0, 0.0, 4.877], [2.173, 3.764, 4.877], [2.173, 1.255, 5.757], [-4.346, 5.018, 5.757], [-2.173, 8.782, 5.757], [4.346, 5.018, 5.757], [0.0, 5.018, 5.757], [2.062, 1.208, 8.402], [-4.34, 5.044, 8.386], [-2.175, 8.735, 8.361], [4.258, 4.916, 8.376], [-0.013, 5.062, 8.377], [-2.143, 3.695, 9.208], [0.033, 7.553, 9.402], [-4.356, 7.579, 9.366], [6.419, 3.715, 9.476], [2.106, 3.75, 9.521], [-7.186, 5.934, 11.326], [1.568, 5.881, 11.396], [4.044, 2.616, 11.484], [-2.939, 4.057, 11.732], [0.228, 1.698, 11.837], [-3.663, 6.768, 11.956], [-0.813, 5.534, 12.83], [-5.963, 7.894, 13.054], [-1.585, 8.016, 13.614], [-5.277, 4.665, 13.526], [4.964, 4.401, 14.282], [-1.718, 3.337, 14.4], [-4.01, 8.933, 14.797], [2.162, 5.249, 14.53], [1.148, 1.522, 15.237], [-1.763, 6.443, 16.12], [-6.643, 6.026, 15.833], [-3.857, 4.229, 15.92], [0.194, 4.046, 16.305], [3.216, 0.92, 17.314], [-0.787, 8.296, 18.191], [1.619, 2.863, 18.415], [-3.335, 8.557, 19.105], [1.17, 6.292, 17.761], [-2.274, -0.061, 17.0], [-4.802, 5.82, 18.335], [-2.06, 3.338, 17.886]]}, "structure_relaxed_in_r2scan": {"lattice_angstrom": [[6.519, 3.764, 0.0], [-8.692, 7.528, 0.0], [7.368, -4.954, 35.005]], "species": ["Se", "Se", "Na", "Na", "Na", "Na", "Na", "Se", "Se", "Se", "Se", "Na", "Na", "Na", "Na", "Na", "Cd", "Cd", "Cd", "Cd", "Cd", "Se", "Se", "Se", "Se", "Se", "Cd", "Cd", "Cd", "Cd", "Cd", "Se", "Se", "Se", "Se", "Se", "Cd", "Cd", "Cd", "Cd", "Cd", "Se", "Se", "Se", "Se", "Se", "Cd", "Cd", "Cd", "Cd", "Cd", "Se", "Se", "Se", "Se", "Se", "Cd", "Cd", "Cd", "Cd", "Cd", "Se", "Se", "Se", "Se", "Se", "Cd", "Cd", "Cd", "Cd", "Cd", "Se", "Se", "Se", "Se", "Se", "Na", "Cd", "Na", "Cd", "Na", "Cd", "Cd", "Se", "Se", "Na", "Se", "Cd", "Na", "Na", "Na", "Na", "Na", "Se", "Se", "Se", "Se", "Na", "Na", "Na", "Na", "Na", "Na"], "cartesian_positions_angstrom": [[-4.057, 9.91, -15.641], [-2.273, 3.654, -14.155], [0.444, 5.086, -14.083], [-4.797, 5.108, -13.918], [4.328, 4.495, -13.745], [-2.408, 8.961, -13.382], [-6.332, 8.899, -13.186], [-0.093, 7.457, -12.22], [2.118, 3.853, -12.001], [0.007, 0.138, -11.984], [-4.315, 7.375, -12.01], [2.552, 6.579, -11.842], [-2.159, 5.632, -11.935], [-0.512, 2.861, -11.844], [4.355, 2.494, -10.806], [-6.577, 6.196, -10.927], [-2.298, 3.727, -9.607], [-0.089, 7.324, -9.461], [2.018, 3.843, -9.308], [0.034, 0.288, -9.265], [-4.13, 7.334, -9.278], [2.331, 1.271, -8.467], [-4.514, 4.917, -8.403], [-2.122, 8.873, -8.511], [4.272, 4.971, -8.392], [-0.133, 4.96, -8.371], [2.173, 1.255, -5.757], [-4.346, 5.018, -5.757], [-2.173, 8.782, -5.757], [4.346, 5.018, -5.757], [0.0, 5.018, -5.757], [-4.346, 7.528, -4.877], [-2.173, 3.764, -4.877], [0.0, 7.528, -4.877], [0.0, 0.0, -4.877], [2.173, 3.764, -4.877], [-4.346, 7.528, -2.212], [-2.173, 3.764, -2.212], [0.0, 7.528, -2.212], [0.0, 0.0, -2.212], [2.173, 3.764, -2.212], [2.173, 1.255, -1.332], [-4.346, 5.018, -1.332], [-2.173, 8.782, -1.332], [4.346, 5.018, -1.332], [0.0, 5.018, -1.332], [2.173, 1.255, 1.332], [-4.346, 5.018, 1.332], [-2.173, 8.782, 1.332], [4.346, 5.018, 1.332], [0.0, 5.018, 1.332], [-4.346, 7.528, 2.212], [-2.173, 3.764, 2.212], [0.0, 7.528, 2.212], [0.0, 0.0, 2.212], [2.173, 3.764, 2.212], [-4.346, 7.528, 4.877], [-2.173, 3.764, 4.877], [0.0, 7.528, 4.877], [0.0, 0.0, 4.877], [2.173, 3.764, 4.877], [2.173, 1.255, 5.757], [-4.346, 5.018, 5.757], [-2.173, 8.782, 5.757], [4.346, 5.018, 5.757], [0.0, 5.018, 5.757], [2.109, 1.208, 8.43], [-4.315, 5.038, 8.417], [-2.151, 8.739, 8.382], [4.302, 4.935, 8.397], [0.017, 5.07, 8.401], [-2.109, 3.707, 9.211], [0.048, 7.558, 9.399], [-4.331, 7.575, 9.361], [6.458, 3.721, 9.47], [2.15, 3.751, 9.491], [-7.175, 5.931, 11.354], [1.609, 5.817, 11.434], [4.044, 2.662, 11.58], [-2.986, 4.039, 11.763], [0.172, 1.743, 11.843], [-3.714, 6.747, 12.011], [-0.811, 5.524, 12.786], [-5.993, 7.949, 13.018], [-1.617, 8.026, 13.598], [-5.317, 4.587, 13.548], [4.978, 4.357, 14.269], [-1.721, 3.332, 14.384], [-4.039, 8.905, 14.807], [2.176, 5.232, 14.569], [1.138, 1.55, 15.22], [-1.773, 6.399, 16.078], [-6.712, 6.036, 15.821], [-3.878, 4.216, 15.92], [0.187, 4.043, 16.304], [3.192, 0.918, 17.275], [-0.818, 8.247, 18.15], [1.651, 2.884, 18.394], [-3.36, 8.498, 19.064], [1.179, 6.275, 17.784], [-2.211, -0.067, 16.999], [-4.859, 5.802, 18.302], [-2.06, 3.381, 17.913]]}}], "notes_on_the_results": {"notes": ["in cell 1 the two interfaces together are rich in the semiconductor's anions, as the search could choose among a face's endings and add atoms; a real contact with fewer to draw on could have another barrier", "in cell 1 none of the contact's atoms is clear of the semiconductor's, so the Fermi level is the reacted layer's, which needn't be a metal", "at electron barriers under 0.16 eV the Fermi level is inside r²SCAN's own conduction band, whose electrons may hold the barrier up", "in its cell the two crystals have mixed, so the interface isn't abrupt: the barrier there is that of the mixed layer found, and not of the contact's own crystal and face, and the interface energy includes the heat of that reaction, as far as this thin cell and short search let it go", "the search could add or remove atoms at the chemical potentials given, as if from a reservoir, and the interface energy includes what that gained; had the two crystals been their only source, with pure elements left over, the same cells would give −2.10 J/m², or less if those elements reacted in turn", "in cell 1 the thin contact has sheared, changed its structure or lost its order, as most atoms in its middle have left its crystal's sites, and the interface energy includes what that gained", "the calculated gap is 0.2 to 0.4 eV narrower than the measured one"]}, "run_times": ["structure search with the learned potential PET-MAD (103 atoms): 554 s on 16 vCPUs (AMD EPYC).", "r²SCAN relaxation in our DFT code (103 atoms): 204 s on 16 vCPUs (AMD EPYC).", "r²SCAN single point in our DFT code (103 atoms): 490 s on 16 vCPUs (AMD EPYC)."]}